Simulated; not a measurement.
{"formula": "C11H19N4O4P", "space_group": "P-1", "property": "electric field gradients and quadrupole couplings", "method": {"name": "r²SCAN+rVV10", "program": "dft", "known_error": "In our tests on 74 crystals, 83 quadrupole couplings of various elements lay typically 10% from the measured ones, and within 25% four times in five, though small ones can be far off."}, "notes": ["The gradients are for atoms at rest. Vzz is the tensor's principal value of largest size. A coupling is the size of eQVzz/h, for the isotope's tabulated quadrupole moment Q (Stone, IAEA, INDC(NDS)-0833, 2021). A site's number counts its element's sites in the structure's order.", "Our tests had no ²H, and no ¹⁴N in a molecule. Where water or a CH₃, NH₃ or NH₄ group turns, a measured coupling is an average, and can be far smaller.", "The remaining notes are on the crystal's structure and ground state.", "In a crystal of molecules, the gap in r²SCAN+rVV10 was typically 35 to 45% narrower than by G₀W₀ in our tests."], "caution": "Some of these results are doubtful; see the notes after them.", "structure": {"cell": {"a": 7.536, "b": 10.163, "c": 10.248, "alpha": 115.68, "beta": 104.91, "gamma": 95.8}, "sites": [["C", "2i", 0.02, 0.2779, 0.4414], ["C", "2i", 0.0471, 0.2013, 0.6547], ["C", "2i", 0.0756, 0.5712, 0.2253], ["C", "2i", 0.1086, 0.7387, 0.2915], ["C", "2i", 0.0921, 0.538, 0.8726], ["C", "2i", 0.099, 0.2077, 0.5358], ["C", "2i", 0.1695, 0.1294, 0.7112], ["C", "2i", 0.1836, 0.0952, 0.8393], ["C", "2i", 0.2105, 0.4905, 0.2491], ["C", "2i", 0.2857, 0.5275, 0.9415], ["C", "2i", 0.415, 0.5499, 0.3423], ["H", "2i", 0.0454, 0.0733, 0.8505], ["H", "2i", 0.0404, 0.2261, 0.3305], ["H", "2i", 0.1311, 0.7324, 0.5766], ["H", "2i", 0.1281, 0.7736, 0.2077], ["H", "2i", 0.0894, 0.3981, 0.5002], ["H", "2i", 0.1507, 0.7745, 0.9636], ["H", "2i", 0.2424, 0.7911, 0.3883], ["H", "2i", 0.1888, 0.2038, 0.1698], ["H", "2i", 0.2774, 0.1899, 0.948], ["H", "2i", 0.2405, -0.003, 0.8223], ["H", "2i", 0.2802, 0.4453, 0.983], ["H", "2i", 0.3213, 0.1194, 0.4464], ["H", "2i", 0.3589, 0.4925, 0.8572], ["H", "2i", 0.3697, 0.6369, 0.0373], ["H", "2i", 0.3903, 0.0327, 0.6349], ["H", "2i", 0.4366, 0.6239, 0.4635], ["H", "2i", 0.432, 0.8557, 0.9133], ["H", "2i", 0.483, 0.4578, 0.3321], ["H", "2i", 0.486, 0.6176, 0.3032], ["P", "2i", 0.3961, 0.0587, 0.1899], ["O", "2i", 0.2017, 0.1023, 0.1701], ["O", "2i", 0.3724, 0.9038, 0.0597], ["O", "2i", 0.46, 0.8194, 0.8137], ["O", "2i", 0.4661, 0.0696, 0.3485], ["N", "2i", 0.0523, 0.6721, 0.9018], ["N", "2i", 0.1309, 0.3427, 0.1708], ["N", "2i", 0.2432, 0.141, 0.5221], ["N", "2i", 0.287, 0.0953, 0.6292]], "relaxed_in": "r²SCAN+rVV10", "starting_structure": "a measured one from the Crystallography Open Database"}, "values": {"sites": {"C1": {"Vzz_1e21_V_per_m2": 1.26, "asymmetry": 0.61}, "C2": {"Vzz_1e21_V_per_m2": 0.92, "asymmetry": 0.1}, "C3": {"Vzz_1e21_V_per_m2": 0.62, "asymmetry": 0.85}, "C4": {"Vzz_1e21_V_per_m2": -0.93, "asymmetry": 0.95}, "C5": {"Vzz_1e21_V_per_m2": -2.22, "asymmetry": 0.27}, "C6": {"Vzz_1e21_V_per_m2": -2.72, "asymmetry": 0.37}, "C7": {"Vzz_1e21_V_per_m2": -2.69, "asymmetry": 0.47}, "C8": {"Vzz_1e21_V_per_m2": 1.27, "asymmetry": 0.38}, "C9": {"Vzz_1e21_V_per_m2": -1.74, "asymmetry": 0.88}, "C10": {"Vzz_1e21_V_per_m2": 0.95, "asymmetry": 0.35}, "C11": {"Vzz_1e21_V_per_m2": 0.76, "asymmetry": 0.63}, "H1": {"Vzz_1e21_V_per_m2": 2.76, "asymmetry": 0.04, "isotope": "2H", "quadrupole_coupling_size_MHz": 0.191, "highest_NQR_line_MHz": 0.145}, "H2": {"Vzz_1e21_V_per_m2": 2.8, "asymmetry": 0.03, "isotope": "2H", "quadrupole_coupling_size_MHz": 0.194, "highest_NQR_line_MHz": 0.147}, "H3": {"Vzz_1e21_V_per_m2": 2.74, "asymmetry": 0.04, "isotope": "2H", "quadrupole_coupling_size_MHz": 0.19, "highest_NQR_line_MHz": 0.144}, "H4": {"Vzz_1e21_V_per_m2": 2.7, "asymmetry": 0.04, "isotope": "2H", "quadrupole_coupling_size_MHz": 0.187, "highest_NQR_line_MHz": 0.142}, "H5": {"Vzz_1e21_V_per_m2": 2.77, "asymmetry": 0.04, "isotope": "2H", "quadrupole_coupling_size_MHz": 0.191, "highest_NQR_line_MHz": 0.145}, "H6": {"Vzz_1e21_V_per_m2": 2.65, "asymmetry": 0.18, "isotope": "2H", "quadrupole_coupling_size_MHz": 0.183, "highest_NQR_line_MHz": 0.146}, "H7": {"Vzz_1e21_V_per_m2": 2.65, "asymmetry": 0.04, "isotope": "2H", "quadrupole_coupling_size_MHz": 0.183, "highest_NQR_line_MHz": 0.139}, "H8": {"Vzz_1e21_V_per_m2": 1.54, "asymmetry": 0.18, "isotope": "2H", "quadrupole_coupling_size_MHz": 0.106, "highest_NQR_line_MHz": 0.085}, "H9": {"Vzz_1e21_V_per_m2": 2.77, "asymmetry": 0.05, "isotope": "2H", "quadrupole_coupling_size_MHz": 0.191, "highest_NQR_line_MHz": 0.146}, "H10": {"Vzz_1e21_V_per_m2": 2.8, "asymmetry": 0.04, "isotope": "2H", "quadrupole_coupling_size_MHz": 0.193, "highest_NQR_line_MHz": 0.147}, "H11": {"Vzz_1e21_V_per_m2": 2.8, "asymmetry": 0.03, "isotope": "2H", "quadrupole_coupling_size_MHz": 0.194, "highest_NQR_line_MHz": 0.147}, "H12": {"Vzz_1e21_V_per_m2": 2.05, "asymmetry": 0.25, "isotope": "2H", "quadrupole_coupling_size_MHz": 0.142, "highest_NQR_line_MHz": 0.115}, "H13": {"Vzz_1e21_V_per_m2": 2.81, "asymmetry": 0.03, "isotope": "2H", "quadrupole_coupling_size_MHz": 0.194, "highest_NQR_line_MHz": 0.147}, "H14": {"Vzz_1e21_V_per_m2": 2.75, "asymmetry": 0.04, "isotope": "2H", "quadrupole_coupling_size_MHz": 0.19, "highest_NQR_line_MHz": 0.145}, "H15": {"Vzz_1e21_V_per_m2": 1.86, "asymmetry": 0.29, "isotope": "2H", "quadrupole_coupling_size_MHz": 0.128, "highest_NQR_line_MHz": 0.106}, "H16": {"Vzz_1e21_V_per_m2": 2.74, "asymmetry": 0.03, "isotope": "2H", "quadrupole_coupling_size_MHz": 0.19, "highest_NQR_line_MHz": 0.144}, "H17": {"Vzz_1e21_V_per_m2": 2.38, "asymmetry": 0.14, "isotope": "2H", "quadrupole_coupling_size_MHz": 0.165, "highest_NQR_line_MHz": 0.129}, "H18": {"Vzz_1e21_V_per_m2": 2.76, "asymmetry": 0.03, "isotope": "2H", "quadrupole_coupling_size_MHz": 0.191, "highest_NQR_line_MHz": 0.144}, "H19": {"Vzz_1e21_V_per_m2": 2.81, "asymmetry": 0.02, "isotope": "2H", "quadrupole_coupling_size_MHz": 0.194, "highest_NQR_line_MHz": 0.147}, "P": {"Vzz_1e21_V_per_m2": 3.19, "asymmetry": 0.93}, "O1": {"Vzz_1e21_V_per_m2": 11.2, "asymmetry": 0.65, "isotope": "17O", "quadrupole_coupling_size_MHz": 6.91, "highest_NQR_line_MHz": 1.94}, "O2": {"Vzz_1e21_V_per_m2": 8.3, "asymmetry": 0.3, "isotope": "17O", "quadrupole_coupling_size_MHz": 5.14, "highest_NQR_line_MHz": 1.52}, "O3": {"Vzz_1e21_V_per_m2": 11.3, "asymmetry": 0.74, "isotope": "17O", "quadrupole_coupling_size_MHz": 7.02, "highest_NQR_line_MHz": 1.94}, "O4": {"Vzz_1e21_V_per_m2": 8.07, "asymmetry": 0.32, "isotope": "17O", "quadrupole_coupling_size_MHz": 5.0, "highest_NQR_line_MHz": 1.47}, "N1": {"Vzz_1e21_V_per_m2": 5.98, "asymmetry": 0.99, "isotope": "14N", "quadrupole_coupling_size_MHz": 2.95, "highest_NQR_line_MHz": 2.95}, "N2": {"Vzz_1e21_V_per_m2": 7.87, "asymmetry": 0.54, "Vzz_axis": "at 55° to its shortest bond (to C)", "isotope": "14N", "quadrupole_coupling_size_MHz": 3.89, "highest_NQR_line_MHz": 3.45}, "N3": {"Vzz_1e21_V_per_m2": 7.41, "asymmetry": 0.75, "Vzz_axis": "towards a neighbouring N", "isotope": "14N", "quadrupole_coupling_size_MHz": 3.66, "highest_NQR_line_MHz": 3.43}, "N4": {"Vzz_1e21_V_per_m2": 7.46, "asymmetry": 0.68, "Vzz_axis": "towards a neighbouring N", "isotope": "14N", "quadrupole_coupling_size_MHz": 3.69, "highest_NQR_line_MHz": 3.39}}}, "ground_state": {"method": "r²SCAN+rVV10", "program": "dft", "energy_above_hull_meV_per_atom": 145, "magnetic_order": "none"}, "notes_on_the_results": {"notes": ["By Löwdin's projections, N2's p orbital along the axis of Vzz holds 1.01 electrons, and the two across it 1.41 each on average; N3's p orbital along the axis of Vzz holds 1.05 electrons, and the two across it 1.41 each on average; N4's p orbital along the axis of Vzz holds 1.05 electrons, and the two across it 1.41 each on average. These counts move charge from anions to cations, so they compare only between sites with like neighbours, and to about 0.03 electron. In our tests such counts followed large changes of a gradient, but not always those of about 10%.", "Where the asymmetry is near 1, Vzz's sign and axis say little.", "The remaining notes are on the crystal's structure and ground state.", "Its volume ends 6% smaller than in the measured structure from which it began. The calculation leaves out thermal and zero-point expansion."]}, "run_times": {"this_property": ["r²SCAN+rVV10 single point with electric field gradients (78 atoms, 72 k-points): 29 s on 16 vCPUs (AMD EPYC).", "r²SCAN+rVV10 single point (78 atoms, 72 k-points): 39 s on 16 vCPUs (AMD EPYC).", "Together these used 18 vCPU-minutes."]}}